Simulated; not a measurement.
{"material": "P6₃/mmc PdTe(10-10) on I4/mcm CuAl₂(110)", "family": "joints between two conductors", "design": {"substrate": "CuAl2", "film": "PdTe", "fit": 1}, "method": "One abrupt interface between two stoichiometric slabs in vacuum, at 0 K, with the film strained to the substrate. Indices are on the axes of each space group's standard setting. Each crystal was relaxed beforehand in r²SCAN+rVV10 in VASP. The learned potential PET-MAD ranked its faces and endings, and with D3 chose the arrangement, and but for magnetic metals and some other magnets set the film's thinning and inner displacements and each slab's far face, which DFT holds as they are. r²SCAN+rVV10 in our DFT code (PAW, 480 eV, dipole correction) relaxed up to 6 Å on each side of the interface, and the same atoms of each slab alone, for up to three pairs of endings. The values are those of the pair with the highest work of separation less the cost of its two cuts, which is the potential's less what the bare slabs gain in DFT.", "check_against_measurements": {"summary": "The works were compared with published values for 30 pairs. The 6 pairs of solid elements, whose values rest on estimated surface energies, were 0.27 J/m² off (root mean square), but the 24 of a metal on a carbide, nitride or boride, mostly measured as liquid drops and then raised by 28% (the median by which the solid metals' calculated surface energies exceed their liquids' measured surface tensions), were 1.3 J/m² too high on average, and their differences hardly beat predicting none (1.15 against 1.26 J/m²). The work functions of 41 faces, nearly all of elements, were 0.31 eV off, and 0.11 eV too low on average. Works between other compounds, and the distance, are unchecked. About a fifth of the library was added after this comparison: most of its magnets, ordered alloys and semimetals, every crystal of over 24 atoms, and those with Pr, Nd or a noble gas.", "properties": {"work of separation": {"bar": "missed, with an error in a change of 1.18 J/m², against a bar of 0.45 and 1.44 for predicting no change", "least_change_taken_as_resolved": "1.45 J/m²"}, "contact potential": {"bar": "missed, with an error in a change of 0.41 eV, against a bar of 0.30 and 0.82 for predicting no change", "least_change_taken_as_resolved": "0.45 eV"}}}, "warnings": ["Nothing tests how far the two crystals would react in time, or whether this interface could be grown. Other faces, endings or oxygen contents can give very different values."], "caution": "Some of these results are doubtful; see the notes after them.", "substrate": {"formula": "CuAl2", "space_group": "I4/mcm", "lattice_lengths_A": [5.99, 5.99, 4.791], "face": "(110)", "cells_in_the_ending": 1, "outer_planes_before_relaxing": "Al₂, Al at 1.3 Å, Cu₂ at 2.1 Å, Al at 2.9 Å", "on_the_relaxed_bare_face": "each element's outermost atom lies at a depth of 0.0 Å for Al and 2.1 Å for Cu", "bare_work_function_eV": 4.51}, "film": {"formula": "PdTe", "space_group": "P6_3/mmc", "lattice_lengths_A": [4.17, 4.17, 5.708], "face": "(10-10)", "cells_in_the_ending": 1, "outer_planes_before_relaxing": "Te, Pd₂ at 1.2 Å, Te at 2.4 Å", "on_the_relaxed_bare_face": "each element's outermost atom lies at a depth of 0.0 Å for Te and 1.2 Å for Pd", "note": "The lattice lengths are the unstrained crystal's, and the bare levels the strained film's.", "bare_work_function_eV": 4.96}, "fit": "6 cells of PdTe(10-10) on 7 of CuAl₂(110), with [1-210] along [1-13], in 142.1 Å² and 222 atoms; the film is strained by +0.7% and −1.2% in the plane and +0.4% along its normal", "values": {"work_of_separation_J_per_m2": 1.68, "shortest_distance_across_A": 2.41, "contact_potential_eV": 0.45}, "standard_errors": {}, "definitions": {"work_of_separation_J_per_m2": "The energy to part the interface into two relaxed slabs, with the film still strained.", "shortest_distance_across_A": "The shortest distance between an atom of the substrate and one of the film.", "contact_potential_eV": "The film's work function less the substrate's, on the bare faces that join."}, "search": ["the learned potential PET-MAD, with D3's dispersion, relaxed 32 placings of 2 pairs of endings, and has a work of separation of 1.77 J/m² for this one", "CuAl₂ ends, before relaxing and in one cell of its face, in Al₂, Al at 1.3 Å, Cu₂ at 2.1 Å, Al at 2.9 Å", "PdTe ends, before relaxing and in one cell of its face, in Te, Pd₂ at 1.2 Å, Te at 2.4 Å"], "other_endings": ["in the same DFT with CuAl₂ ending in Al, Cu₂ at 0.8 Å, Al at 1.5 Å, Al₂ at 2.9 Å, which ranks 0.26 J/m² behind: contact potential +0.52 eV and work of separation 1.41 J/m², with a bare work function of 4.44 eV for CuAl₂ and Pd–Al nearest across (its joined cell's furthest atom, of Pd, moved 2.44 Å; less sure, for a rearranged joined cell)"], "bonding": "shortest distance across 2.41 Å (Pd–Al, the film's atom first); contacts within 1.17 times their covalent radii and 0.7 Å of both atoms' shortest: Pd–Al 19.0 per nm² at 2.41–2.84 Å, Te–Al 9.9 per nm² at 2.70–2.96 Å, Pd–Cu 1.4 per nm² at 2.81–2.96 Å", "structure": {"cell_A": [[7.187, 4.236, 0.0], [-11.978, 12.707, 0.0], [0.0, 0.0, 40.32]], "symbols": "Al Cu Cu Al Al Al Al Cu Cu Al Al Al Al Cu Cu Al Al Al Al Cu Cu Al Al Al Al Cu Cu Al Al Al Al Cu Cu Al Al Al Al Cu Cu Al Al Al Al Cu Cu Al Al Al Al Cu Cu Al Al Al Al Cu Cu Al Al Al Al Cu Cu Al Al Al Al Cu Cu Al Al Al Al Cu Cu Al Al Al Al Cu Cu Al Al Al Al Cu Cu Al Al Al Al Cu Cu Al Al Al Al Cu Cu Al Al Al Al Cu Cu Al Al Al Al Cu Cu Al Al Al Al Cu Cu Al Al Al Al Cu Cu Al Al Al Te Pd Pd Te Te Pd Pd Te Te Pd Pd Te Te Pd Pd Te Te Pd Pd Te Te Pd Pd Te Te Pd Pd Te Te Pd Pd Te Te Pd Pd Te Te Pd Pd Te Te Pd Pd Te Te Pd Pd Te Te Pd Pd Te Te Pd Pd Te Te Pd Pd Te Te Pd Pd Te Te Pd Pd Te Te Pd Pd Te Te Pd Pd Te Te Pd Pd Te Te Pd Pd Te Te Pd Pd Te Te Pd Pd Te Te Pd Pd Te", "substrate_atoms": 126, "positions_from_the_learned_potential_A": [[-9.59, 10.59, 7.4], [-10.78, 12.71, 7.83], [-8.38, 12.71, 7.83], [-4.79, 14.83, 8.54], [-9.58, 11.96, 9.93], [-2.4, 13.46, 9.94], [-4.79, 14.82, 11.27], [-8.38, 12.71, 12.02], [-10.78, 12.71, 12.02], [-9.58, 10.59, 12.79], [-4.78, 16.18, 14.15], [-4.76, 13.47, 14.14], [-9.6, 10.57, 15.41], [-10.72, 12.67, 16.3], [-8.32, 12.74, 16.25], [-4.77, 14.81, 17.01], [-9.34, 11.25, 18.07], [-2.35, 12.83, 18.85], [-0.0, 10.59, 7.4], [-1.2, 12.71, 7.83], [-5.99, 8.47, 7.83], [-2.4, 10.59, 8.54], [-7.19, 7.72, 9.93], [-0.0, 9.23, 9.94], [-2.4, 10.59, 11.27], [-5.99, 8.47, 12.02], [-1.2, 12.71, 12.02], [0.0, 10.59, 12.79], [-2.41, 11.92, 14.12], [-2.4, 9.22, 14.11], [-0.0, 10.54, 15.43], [-1.21, 12.71, 16.16], [-5.99, 8.42, 16.12], [-2.36, 10.55, 16.95], [-0.03, 11.73, 18.1], [-0.18, 9.16, 18.29], [-4.79, 10.59, 7.4], [-5.99, 12.71, 7.83], [-3.59, 12.71, 7.83], [-7.19, 10.59, 8.54], [-4.79, 11.96, 9.93], [-4.79, 9.23, 9.94], [-7.19, 10.59, 11.27], [-3.59, 12.71, 12.02], [-5.99, 12.71, 12.02], [-4.79, 10.59, 12.79], [-7.15, 11.99, 14.13], [-7.19, 9.28, 14.09], [-4.7, 10.58, 15.44], [-5.89, 12.71, 16.29], [-3.53, 12.69, 16.36], [-7.09, 10.6, 16.67], [-4.72, 11.69, 18.42], [-4.88, 9.05, 18.2], [2.39, 6.36, 7.4], [1.2, 8.47, 7.83], [-3.59, 4.24, 7.83], [-0.0, 6.35, 8.54], [2.39, 7.72, 9.93], [2.39, 4.99, 9.94], [0.0, 6.35, 11.27], [-3.59, 4.24, 12.02], [1.2, 8.47, 12.02], [2.4, 6.35, 12.79], [0.01, 7.69, 14.12], [-0.06, 5.0, 14.11], [2.38, 6.41, 15.45], [1.17, 8.46, 16.28], [-3.65, 4.22, 16.53], [-0.07, 6.34, 17.01], [2.2, 7.99, 18.62], [2.26, 5.34, 18.11], [-2.4, 6.36, 7.4], [-3.59, 8.47, 7.83], [-1.2, 8.47, 7.83], [-4.79, 6.35, 8.54], [-2.4, 7.72, 9.93], [-2.4, 4.99, 9.94], [-4.79, 6.35, 11.27], [-1.2, 8.47, 12.02], [-3.59, 8.47, 12.02], [-2.4, 6.35, 12.79], [-4.78, 7.65, 14.09], [2.4, 9.19, 14.17], [-2.48, 6.28, 15.45], [-3.6, 8.42, 16.25], [-1.22, 8.41, 16.17], [-4.85, 6.35, 17.05], [-2.37, 7.45, 18.17], [-2.31, 4.82, 18.55], [-7.19, 14.83, 7.4], [3.59, 4.24, 7.83], [5.99, 4.24, 7.83], [2.4, 2.12, 8.54], [4.79, 3.49, 9.93], [-7.19, 13.46, 9.94], [2.4, 2.12, 11.27], [5.99, 4.24, 12.02], [3.59, 4.24, 12.02], [-7.19, 14.82, 12.79], [2.39, 3.5, 14.11], [-9.57, 13.48, 14.15], [-7.12, 14.84, 15.45], [3.56, 4.3, 16.27], [6.01, 4.18, 16.33], [2.35, 2.2, 16.68], [4.55, 3.35, 18.27], [-6.97, 13.17, 18.38], [-0.0, 2.12, 7.4], [-1.2, 4.24, 7.83], [1.2, 4.24, 7.83], [4.79, 6.35, 8.54], [-0.0, 3.49, 9.93], [-0.0, 0.75, 9.94], [4.79, 6.35, 11.27], [1.2, 4.24, 12.02], [-1.2, 4.24, 12.02], [0.0, 2.12, 12.79], [-2.43, 3.44, 14.14], [4.81, 4.97, 14.16], [-0.07, 2.07, 15.45], [-1.29, 4.23, 16.22], [1.12, 4.27, 16.16], [4.81, 6.31, 17.03], [-0.06, 3.3, 18.15], [0.07, 0.51, 18.42], [4.36, 2.71, 32.92], [1.88, 2.88, 31.72], [-8.74, 13.14, 31.72], [-9.82, 10.83, 30.69], [2.56, 1.66, 29.32], [3.65, 3.96, 28.18], [-6.92, 14.19, 28.18], [-8.02, 11.89, 26.97], [4.35, 2.72, 25.76], [1.83, 2.94, 24.6], [-8.7, 13.07, 24.59], [-9.79, 10.77, 23.44], [2.65, 1.67, 22.36], [3.79, 4.06, 21.5], [-7.14, 14.71, 20.23], [-8.2, 11.9, 20.6], [-4.83, 10.48, 32.92], [-7.3, 10.65, 31.72], [-5.94, 8.2, 31.72], [0.16, 10.13, 30.69], [-6.63, 9.43, 29.32], [-5.54, 11.73, 28.18], [-4.12, 9.24, 28.18], [-5.23, 6.95, 26.97], [-4.83, 10.48, 25.76], [-7.28, 10.59, 24.49], [-5.91, 8.08, 24.52], [0.14, 10.02, 23.3], [-6.63, 9.21, 22.16], [-5.57, 12.54, 20.66], [-4.69, 10.01, 20.38], [-5.14, 6.83, 19.99], [-2.03, 5.54, 32.92], [-4.51, 5.71, 31.72], [4.04, 7.49, 31.72], [2.96, 5.19, 30.69], [-3.83, 4.48, 29.32], [-2.74, 6.79, 28.18], [-1.33, 4.3, 28.18], [4.75, 6.25, 26.97], [-2.04, 5.54, 25.76], [-4.55, 5.65, 24.46], [-3.06, 3.31, 24.58], [2.92, 5.33, 23.59], [-3.71, 4.33, 22.06], [-2.54, 6.37, 20.5], [-1.16, 3.98, 20.62], [4.97, 5.87, 19.86], [0.76, 0.6, 32.92], [5.47, 5.0, 31.72], [-5.14, 15.26, 31.72], [-6.23, 12.95, 30.69], [6.15, 3.78, 29.32], [0.05, 1.84, 28.18], [-10.51, 12.07, 28.18], [-4.43, 14.01, 26.97], [0.76, 0.6, 25.76], [5.48, 5.05, 24.57], [-5.1, 15.22, 24.6], [-6.15, 12.89, 23.43], [6.31, 3.77, 22.29], [0.43, 1.37, 20.76], [-9.44, 13.63, 18.77], [-4.33, 14.77, 19.81], [-1.23, 12.6, 32.92], [-3.71, 12.76, 31.72], [-2.35, 10.32, 31.72], [-3.43, 8.01, 30.69], [-3.03, 11.54, 29.32], [-1.94, 13.84, 28.18], [-0.53, 11.36, 28.18], [-1.64, 9.07, 26.97], [-1.24, 12.6, 25.76], [-3.7, 12.75, 24.62], [-2.41, 10.25, 24.37], [-3.45, 7.92, 23.36], [-3.22, 11.75, 22.06], [-7.32, 9.82, 19.01], [-0.88, 11.7, 20.53], [-2.06, 9.11, 20.32], [1.56, 7.66, 32.92], [-0.91, 7.82, 31.72], [0.44, 5.38, 31.72], [-0.64, 3.07, 30.69], [-0.24, 6.6, 29.32], [0.85, 8.9, 28.18], [2.26, 6.42, 28.18], [1.16, 4.13, 26.97], [1.56, 7.66, 25.76], [-0.97, 7.82, 24.48], [0.39, 5.39, 24.51], [-0.63, 3.11, 23.38], [-0.2, 6.55, 22.0], [0.8, 8.81, 20.64], [2.36, 6.46, 20.53], [1.5, 3.87, 20.22]], "relaxed_positions_A": [[-9.59, 10.59, 7.4], [-10.78, 12.71, 7.83], [-8.38, 12.71, 7.83], [-4.79, 14.83, 8.54], [-9.58, 11.96, 9.93], [-2.4, 13.46, 9.94], [-4.79, 14.82, 11.27], [-8.38, 12.71, 12.02], [-10.78, 12.71, 12.02], [-9.58, 10.59, 12.79], [-4.78, 16.17, 14.18], [-4.76, 13.46, 14.16], [-9.57, 10.53, 15.45], [-10.73, 12.64, 16.35], [-8.33, 12.68, 16.24], [-4.74, 14.74, 17.02], [-9.31, 11.29, 18.11], [-2.38, 12.89, 18.78], [-0.0, 10.59, 7.4], [-1.2, 12.71, 7.83], [-5.99, 8.47, 7.83], [-2.4, 10.59, 8.54], [-7.19, 7.72, 9.93], [-0.0, 9.23, 9.94], [-2.4, 10.59, 11.27], [-5.99, 8.47, 12.02], [-1.2, 12.71, 12.02], [0.0, 10.59, 12.79], [-2.43, 11.9, 14.12], [-2.39, 9.21, 14.13], [0.01, 10.51, 15.47], [-1.21, 12.64, 16.13], [-6.0, 8.38, 16.12], [-2.36, 10.5, 16.99], [-0.04, 11.79, 18.18], [-0.16, 9.19, 18.28], [-4.79, 10.59, 7.4], [-5.99, 12.71, 7.83], [-3.59, 12.71, 7.83], [-7.19, 10.59, 8.54], [-4.79, 11.96, 9.93], [-4.79, 9.23, 9.94], [-7.19, 10.59, 11.27], [-3.59, 12.71, 12.02], [-5.99, 12.71, 12.02], [-4.79, 10.59, 12.79], [-7.15, 11.94, 14.13], [-7.18, 9.26, 14.1], [-4.73, 10.54, 15.48], [-5.91, 12.67, 16.31], [-3.54, 12.63, 16.41], [-7.09, 10.52, 16.79], [-4.86, 11.75, 18.47], [-4.88, 9.08, 18.24], [2.39, 6.36, 7.4], [1.2, 8.47, 7.83], [-3.59, 4.24, 7.83], [-0.0, 6.35, 8.54], [2.39, 7.72, 9.93], [2.39, 4.99, 9.94], [0.0, 6.35, 11.27], [-3.59, 4.24, 12.02], [1.2, 8.47, 12.02], [2.4, 6.35, 12.79], [0.03, 7.66, 14.13], [-0.02, 4.98, 14.14], [2.45, 6.41, 15.48], [1.23, 8.46, 16.28], [-3.56, 4.23, 16.53], [-0.01, 6.34, 16.98], [2.24, 8.08, 18.64], [2.3, 5.39, 18.14], [-2.4, 6.36, 7.4], [-3.59, 8.47, 7.83], [-1.2, 8.47, 7.83], [-4.79, 6.35, 8.54], [-2.4, 7.72, 9.93], [-2.4, 4.99, 9.94], [-4.79, 6.35, 11.27], [-1.2, 8.47, 12.02], [-3.59, 8.47, 12.02], [-2.4, 6.35, 12.79], [-4.77, 7.64, 14.08], [2.43, 9.18, 14.18], [-2.41, 6.25, 15.49], [-3.6, 8.39, 16.26], [-1.2, 8.39, 16.17], [-4.84, 6.33, 17.06], [-2.33, 7.41, 18.17], [-2.08, 4.73, 18.65], [-7.19, 14.83, 7.4], [3.59, 4.24, 7.83], [5.99, 4.24, 7.83], [2.4, 2.12, 8.54], [4.79, 3.49, 9.93], [-7.19, 13.46, 9.94], [2.4, 2.12, 11.27], [5.99, 4.24, 12.02], [3.59, 4.24, 12.02], [-7.19, 14.82, 12.79], [2.42, 3.47, 14.1], [-9.57, 13.44, 14.15], [-7.07, 14.82, 15.46], [3.61, 4.31, 16.26], [6.02, 4.18, 16.39], [2.48, 2.16, 16.59], [4.48, 3.48, 18.42], [-7.05, 13.41, 18.34], [-0.0, 2.12, 7.4], [-1.2, 4.24, 7.83], [1.2, 4.24, 7.83], [4.79, 6.35, 8.54], [-0.0, 3.49, 9.93], [-0.0, 0.75, 9.94], [4.79, 6.35, 11.27], [1.2, 4.24, 12.02], [-1.2, 4.24, 12.02], [0.0, 2.12, 12.79], [-2.39, 3.47, 14.2], [4.82, 5.0, 14.15], [-0.03, 2.05, 15.43], [-1.16, 4.16, 16.37], [1.2, 4.24, 16.17], [4.85, 6.32, 17.1], [0.33, 2.86, 18.14], [-0.05, 0.15, 18.59], [4.32, 2.76, 33.01], [1.84, 2.93, 31.8], [-8.78, 13.19, 31.81], [-9.86, 10.88, 30.77], [2.51, 1.71, 29.4], [3.6, 4.01, 28.26], [-6.96, 14.23, 28.26], [-8.07, 11.94, 27.06], [4.31, 2.76, 25.85], [1.83, 2.96, 24.67], [-8.77, 13.13, 24.59], [-9.89, 10.85, 23.5], [2.48, 1.77, 22.32], [3.61, 4.22, 21.4], [-7.51, 14.68, 20.34], [-8.31, 11.99, 20.62], [-4.87, 10.53, 33.01], [-7.34, 10.69, 31.8], [-5.99, 8.25, 31.81], [0.12, 10.18, 30.77], [-6.67, 9.47, 29.4], [-5.58, 11.77, 28.26], [-4.17, 9.29, 28.26], [-5.27, 7.0, 27.06], [-4.87, 10.53, 25.85], [-7.35, 10.65, 24.51], [-5.95, 8.19, 24.64], [0.14, 10.11, 23.39], [-6.68, 9.21, 22.17], [-5.72, 12.63, 20.69], [-4.75, 10.11, 20.43], [-4.97, 6.66, 19.85], [-2.07, 5.59, 33.01], [-4.55, 5.75, 31.8], [4.0, 7.54, 31.81], [2.92, 5.23, 30.77], [-3.87, 4.53, 29.4], [-2.78, 6.83, 28.26], [-1.37, 4.35, 28.26], [4.71, 6.29, 27.06], [-2.08, 5.59, 25.85], [-4.56, 5.75, 24.62], [-3.13, 3.33, 24.7], [2.89, 5.34, 23.65], [-3.75, 4.44, 22.25], [-2.42, 6.47, 20.49], [-1.32, 4.06, 21.09], [4.82, 6.14, 19.87], [0.72, 0.64, 33.01], [5.43, 5.05, 31.8], [-5.19, 15.31, 31.81], [-6.27, 13.0, 30.77], [6.11, 3.83, 29.4], [0.01, 1.89, 28.26], [-10.55, 12.12, 28.26], [-4.47, 14.06, 27.06], [0.72, 0.65, 25.85], [5.43, 5.06, 24.64], [-5.18, 15.29, 24.6], [-6.23, 12.98, 23.47], [6.15, 3.88, 22.25], [0.27, 1.55, 20.57], [-9.62, 13.68, 18.71], [-4.27, 14.68, 19.87], [-1.27, 12.64, 33.01], [-3.75, 12.81, 31.8], [-2.39, 10.36, 31.81], [-3.47, 8.06, 30.77], [-3.08, 11.59, 29.4], [-1.98, 13.89, 28.26], [-0.57, 11.41, 28.26], [-1.68, 9.12, 27.06], [-1.28, 12.65, 25.85], [-3.76, 12.82, 24.68], [-2.42, 10.33, 24.51], [-3.48, 8.02, 23.49], [-3.28, 11.74, 22.19], [-7.3, 9.86, 19.18], [-1.04, 11.79, 20.58], [-2.14, 9.23, 20.27], [1.52, 7.7, 33.01], [-0.96, 7.87, 31.8], [0.4, 5.42, 31.81], [-0.68, 3.12, 30.77], [-0.28, 6.65, 29.4], [0.81, 8.95, 28.26], [2.22, 6.47, 28.26], [1.12, 4.18, 27.06], [1.52, 7.7, 25.85], [-0.99, 7.88, 24.59], [0.37, 5.43, 24.65], [-0.67, 3.14, 23.57], [-0.24, 6.75, 22.14], [0.6, 8.97, 20.69], [2.24, 6.7, 20.66], [1.18, 4.23, 20.31]], "largest_force_eV_per_A": 0.04}, "notes_on_the_results": {"warnings": ["The joined cell has rearranged, moving an atom of Pd in PdTe by 2.9 Å, and another search could end elsewhere.", "The crystals have begun to react or mix, and the values include that. These atoms have lost at least half of their shortest bonds to their own crystal, and are bonded to the other: 1 Pd of PdTe (from Te to Al) and 1 Te of PdTe (from Pd to Al)."]}, "run_times": ["structure search with the learned potential PET-MAD and D3 (222 atoms): 699 s on 16 vCPUs (AMD EPYC).", "r²SCAN+rVV10 relaxation of a slab in our DFT code, 5 runs (96 to 222 atoms): 137 to 1,040 s each on 16 vCPUs (Intel Xeon).", "r²SCAN+rVV10 single point of a slab in our DFT code, 5 runs (96 to 222 atoms): 136 to 841 s each on 16 vCPUs (Intel Xeon)."]}